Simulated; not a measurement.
{"formula": "KAuI6", "space_group": "P-1", "property": "spin–orbit splittings at the band edges", "method": {"name": "r²SCAN with spin–orbit coupling", "program": "dft", "known_error": "In our tests on 11 semiconductors with no atom heavier than tellurium, r²SCAN's split-off energies were typically 5% under the measured ones (in Carrier and Wei, arXiv:cond-mat/0403409), while its gaps are usually too narrow, and its spin splittings have had only one test against measurement (Sakano et al., arXiv:1205.3005)."}, "notes": ["The bands, and so the gap, were made self-consistent with spin–orbit coupling, with no atom moved.", "The crystal has an inversion, which with time reversal keeps every level twofold, so no band's spins are split.", "Coordinates of k are in the reciprocal axes of the conventional cell.", "The remaining notes are on the crystal's structure and ground state.", "With spin–orbit coupling a gap in r²SCAN+rVV10 is usually too narrow, so it needn't be nearer the real one than the gap without."], "caution": "The crystal's structure or ground state is in some doubt; see the notes after the results.", "structure": {"cell": {"a": 5.605, "b": 8.042, "c": 7.585, "alpha": 97.65, "beta": 105.49, "gamma": 94.06}, "sites": [["K", "1a", 0, 0, 0], ["Au", "1e", 0.5, 0.5, 0], ["I", "2i", 0.2147, 0.1161, 0.5729], ["I", "2i", 0.2588, 0.6291, 0.2346], ["I", "2i", 0.4077, 0.7542, 0.8116]], "relaxed_in": "r²SCAN+rVV10", "starting_structure": "a calculated one from the Alexandria database"}, "values": {"r²SCAN_gap_without_the_coupling_eV": 0.85, "r²SCAN_gap_with_the_coupling_eV": 0.74, "valence_top_at": "zone-boundary point k = (0.5, 0.5, −0.5)", "conduction_bottom_at": "near k = (−0.13, 0.33, 0.42)", "valence_spin_splitting_meV": 0, "valence_spin_splitting_coefficient_α_eV_Å": 0, "conduction_spin_splitting_meV": 0, "conduction_spin_splitting_coefficient_α_eV_Å": 0}, "ground_state": {"method": "r²SCAN+rVV10", "program": "dft", "energy_above_hull_meV_per_atom": 10, "magnetic_order": "none"}, "notes_on_the_results": {"notes": ["Without the coupling, neither edge is a threefold level that lies clear of the other bands, so no split-off energy is given.", "The remaining notes are on the crystal's structure and ground state.", "The crystal's relaxation moved far from the starting structure.", "In our tests on compounds of Rh, Ir, Pd, Pt or Au with oxygen or a halogen, so narrow a gap in r²SCAN+rVV10 was typically 45 to 65% narrower than HSE06's, which may itself be too wide."]}, "run_times": {"this_property": ["r²SCAN single point (8 atoms, 36 k-points): 8 s on 4 vCPUs (Intel Xeon).", "r²SCAN single point (8 atoms, 140 k-points): 11 s on 16 vCPUs (Intel Xeon).", "r²SCAN single point with band energies, 2 runs (8 atoms, 72 k-points): 12 s (bands at 46 k-points) and 14 s (bands at 226 k-points) on 16 vCPUs (Intel Xeon).", "r²SCAN single point with band energies (8 atoms, 72 k-points, bands at 30 k-points): 20 s on 4 vCPUs (Intel Xeon).", "r²SCAN+SOC single point with band energies (8 atoms, 48 k-points, with a search for the band edges over many further k-points): 17 s on 16 vCPUs (Intel Xeon).", "Together these used 16 vCPU-minutes."]}}